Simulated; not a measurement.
{"guest": "As", "face": "Ir(211)", "about": "As in place of Ir, from the face inwards. That bears on whether it gathers at the face of a growing film of Ir, or is buried in it. The face was cut from the crystal with a = 3.86 Å. It has (111) terraces three atoms wide, between (100) steps.", "method": "Plane-wave PAW DFT in VASP 6.6.1, with its usual datasets at 450 eV. rev-vdW-DF2 made the structures, from the proposals of the learned potential PET-MAD. RPBE, BEEF-vdW and r²SCAN+rVV10 are single points on those, with all lengths scaled to each one's own lattice. The face is an ideal one, in a small cell with no other defect, and energies are electronic unless they say otherwise. The slab is Ir56, 10.1 Å thick with its lowest 16 atoms held, in a cell of 0.73 nm² by 23.7 Å. Its k-mesh is 3×3 for structures and 4×4 shifted for energies, which are extrapolated from a Gaussian smearing of 0.2 eV, and have a dipole correction. The slab's runs have no spin, and each state was tested for a magnet from one start in rev-vdW-DF2. Against rev-vdW-DF2's, lengths are +0.7% in RPBE, +0.6% in BEEF-vdW, -0.4% in r²SCAN+rVV10. The guest is counted from AsH3 less 3/2 H2, in the gas, and the atom that it replaces from solid Ir.", "search": "One Ir atom was replaced in each of 4 of its planes. At each site, PET-MAD relaxed 32 starts up to 1.5 Å off the site, and DFT the lowest one or two that stayed within 2.4 Å of it and left the other atoms on theirs. Any structure in which whole planes of the film had slid was set aside, even if lower, since these values are for the unfaulted film. The guest may be lower between the atoms, on top of the face, or where a neighbour has filled the site, none of which is sought here, and nor is any barrier.", "known_errors": ["Our check against measurements, mostly quoted ones, had only lone atoms in pure metals, with no halogen and only two on a lattice site. It added the interstitials' zero-point energies. For the deepest H's energy against the enthalpy of solution in the bulk, in 14 cases (H), rev-vdW-DF2 was off by a mean 0.11 eV (24% of their mean size), and by 21% in the changes between them, which met our mark. The first figure is 42% in RPBE, 52% in BEEF-vdW and 23% in r²SCAN+rVV10. For the face's state against the deepest, beside the enthalpy of segregation, in 15 cases (C, S, Si and H), rev-vdW-DF2 was off by a mean 0.29 eV (23% of their mean size), and by 56% in the changes between them, which missed our mark. The first figure is 25% in RPBE, 25% in BEEF-vdW and 30% in r²SCAN+rVV10. Those on a lattice site were off by 0.70 eV (50%) and 0.75 eV (79%), against measurements that we had marked beforehand as weak.", "In random samples, the differences between a case's states and tops moved by a mean 0.01 eV (1% of their mean size) and at most 0.10 eV, in 174 cases, with two more k-points each way in rev-vdW-DF2. Lone atoms' formation energies then moved by a mean 0.01 eV (1% of their mean size) and at most 0.14 eV, in 171 cases. The Bader charges' grid wasn't tested.", "Our DFT code, a second code with its own datasets, differed on the energies between states and tops by a mean 0.02 eV (1% of their mean size) and at most 0.14 eV, in 122 cases, and in r²SCAN+rVV10 by a mean 0.02 eV (1% of their mean size) and at most 0.15 eV, in 122 cases. It didn't repeat the formation energies.", "On lattice sites, a larger slab moved those differences in rev-vdW-DF2 by a mean 0.11 eV (13% of their mean size) and at most 0.53 eV, in 18 cases, and the formation energies by a mean 0.09 eV (5% of their mean size) and at most 0.59 eV, in 20 cases.", "Between the atoms, a larger slab moved those differences in rev-vdW-DF2 by a mean 0.08 eV (4% of their mean size) and at most 0.37 eV, in 9 cases, and the formation energies by a mean 0.05 eV (4% of their mean size) and at most 0.20 eV, in 9 cases.", "With three times the starts, on the same potential, 1 of 119 states and 1 of 15 tops were new or over 0.05 eV lower."], "sites": [{"site_under_the_outermost_atoms_Å": 0.0, "the_guest_lies": "in the site", "formation_energy_eV": {"rev-vdW-DF2": -2.64, "RPBE": -2.02, "BEEF-vdW": -2.42, "r²SCAN+rVV10": -2.57, "range": "0.62 eV, 26% of their mean size", "signs": "agree"}, "energy_over_that_at_4.6_Å_eV": {"rev-vdW-DF2": -3.4, "RPBE": -3.23, "BEEF-vdW": -3.22, "r²SCAN+rVV10": -3.58, "range": "0.36 eV, 11% of their mean size", "signs": "agree"}, "in_rev-vdW-DF2": {"move_off_the_site_Å": 0.09, "height_over_the_clean_face's_outermost_atoms_Å": 0.06, "nearest_neighbours_Å": {"Ir": [2.67, 2.67, 2.7, 2.73, 2.74, 2.82, 2.82]}, "bader_charge_e": 0.19, "largest_move_of_a_film_atom_Å": 0.09, "it_and_its_neighbours_Å": "As 0.00 0.00 0.06; Ir 0.90 1.03 -2.24; Ir -0.83 -1.09 -2.24; Ir 1.76 -1.44 -1.39; Ir -0.87 2.48 -0.72; Ir -2.60 0.35 -0.72; Ir 1.74 2.21 0.02; Ir -1.82 -2.15 0.02"}}, {"site_under_the_outermost_atoms_Å": 0.7, "the_guest_lies": "beside or over the vacancy, rather than in it", "formation_energy_eV": {"rev-vdW-DF2": -1.2, "RPBE": -0.67, "BEEF-vdW": -1.07, "r²SCAN+rVV10": -1.07, "range": "0.53 eV, 53% of their mean size", "signs": "agree"}, "energy_over_that_at_4.6_Å_eV": {"rev-vdW-DF2": -1.96, "RPBE": -1.89, "BEEF-vdW": -1.86, "r²SCAN+rVV10": -2.08, "range": "0.22 eV, 11% of their mean size", "signs": "agree"}, "in_rev-vdW-DF2": {"move_off_the_site_Å": 1.2, "height_over_the_clean_face's_outermost_atoms_Å": 0.26, "nearest_neighbours_Å": {"Ir": [2.51, 2.56, 2.63, 3.03]}, "bader_charge_e": 0.3, "largest_move_of_a_film_atom_Å": 0.19, "it_and_its_neighbours_Å": "As 0.00 0.00 0.26; Ir -0.78 1.73 -1.39; Ir 1.86 1.47 -0.70; Ir 2.42 -0.98 -0.04; Ir -2.50 -0.38 -1.40"}}, {"site_under_the_outermost_atoms_Å": 2.2, "the_guest_lies": "in the site", "formation_energy_eV": {"rev-vdW-DF2": 0.26, "RPBE": 0.72, "BEEF-vdW": 0.3, "r²SCAN+rVV10": 0.49, "range": "0.46 eV, 104% of their mean size", "signs": "agree"}, "energy_over_that_at_4.6_Å_eV": {"rev-vdW-DF2": -0.49, "RPBE": -0.49, "BEEF-vdW": -0.49, "r²SCAN+rVV10": -0.52, "range": "0.03 eV, 6% of their mean size", "signs": "agree"}, "in_rev-vdW-DF2": {"move_off_the_site_Å": 0.02, "height_over_the_clean_face's_outermost_atoms_Å": -2.26, "nearest_neighbours_Å": {"Ir": [2.58, 2.58, 2.66, 2.73, 2.73, 2.75, 2.75, 2.78, 2.78, 2.78, 2.82, 2.82]}, "bader_charge_e": 0.46, "largest_move_of_a_film_atom_Å": 0.07, "it_and_its_neighbours_Å": "As 0.00 0.00 -2.26; Ir 0.80 1.09 -0.06; Ir -0.90 -1.01 -0.06; Ir 1.71 -1.40 -3.74; Ir -0.89 -1.08 -4.61; Ir 0.88 1.09 -4.61; Ir -0.89 2.49 -3.03; Ir -2.62 0.37 -3.03; Ir 1.77 2.14 -2.25; Ir -1.75 -2.16 -2.25; Ir -1.78 1.45 -0.68; Ir 2.65 -0.36 -1.34; Ir 0.88 -2.52 -1.34"}}, {"site_under_the_outermost_atoms_Å": 4.6, "the_guest_lies": "in the site", "formation_energy_eV": {"rev-vdW-DF2": 0.76, "RPBE": 1.21, "BEEF-vdW": 0.79, "r²SCAN+rVV10": 1.01, "range": "0.45 eV, 48% of their mean size", "signs": "agree"}, "in_rev-vdW-DF2": {"move_off_the_site_Å": 0.01, "height_over_the_clean_face's_outermost_atoms_Å": -4.59, "nearest_neighbours_Å": {"Ir": [2.71, 2.72, 2.72, 2.72, 2.73, 2.73, 2.74, 2.76, 2.76, 2.77, 2.78, 2.78]}, "bader_charge_e": 0.37, "largest_move_of_a_film_atom_Å": 0.05, "it_and_its_neighbours_Å": "As 0.00 0.00 -4.59; Ir 0.88 1.04 -2.24; Ir -0.84 -1.07 -2.24; Ir 0.89 1.04 -6.94; Ir -0.84 -1.08 -6.94; Ir -0.86 2.47 -5.37; Ir -2.59 0.35 -5.37; Ir 1.75 -1.43 -6.14; Ir 2.61 -0.36 -3.77; Ir 0.88 -2.49 -3.77; Ir -1.76 1.43 -3.00; Ir 1.77 2.15 -4.59; Ir -1.75 -2.16 -4.59"}}], "doubts": ["Some of these results are doubtful; see the notes after them."], "notes_on_the_results": {"doubts": ["The state at 0.7 Å isn't the lowest that was found. A structure with the guest over 2.4 Å from the site lies 0.82 eV lower, in rev-vdW-DF2 on the structures' mesh, and such structures weren't sought for themselves."]}, "run_times": ["rev-vdW-DF2 single points on a crystal at several volumes in VASP (1 atoms): 359 s on 16 vCPUs (AMD EPYC).", "RPBE single points on a crystal at several volumes in VASP (1 atoms): 35 s on 16 vCPUs (AMD EPYC).", "BEEF-vdW single points on a crystal at several volumes in VASP (1 atoms): 226 s on 16 vCPUs (Intel Xeon).", "r²SCAN+rVV10 single points on a crystal at several volumes in VASP (1 atoms): 80 s on 16 vCPUs (AMD EPYC).", "a search with the learned potential PET-MAD, 5 runs (56 atoms): 47 to 69 s each on 16 vCPUs (AMD EPYC, Intel Xeon).", "rev-vdW-DF2 relaxation of a slab in VASP, with the learned potential PET-MAD choosing the steps, 8 runs (56 atoms): 630 to 1,236 s each on 16 vCPUs (AMD EPYC, Intel Xeon).", "rev-vdW-DF2 single point on a slab in VASP, with Bader's charges by critic2, 5 runs (56 atoms): 452 to 742 s each on 16 vCPUs (AMD EPYC, Intel Xeon).", "RPBE, BEEF-vdW and r²SCAN+rVV10 single points on a slab in VASP, 5 runs (56 atoms): 1,683 to 2,697 s each on 16 vCPUs (AMD EPYC, Intel Xeon).", "rev-vdW-DF2 test for spin in VASP, 5 runs (56 atoms): 1,540 to 10,022 s each on 16 vCPUs (AMD EPYC).", "rev-vdW-DF2 relaxation of a molecule, and its single points in four functionals, in VASP, 2 runs (2 to 4 atoms): 132 to 254 s each on 16 vCPUs (AMD EPYC)."]}